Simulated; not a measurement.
{"material": "amorphous Hf₈₆Zr₁₄ oxynitride with 6% N", "family": "amorphous high-κ oxides", "design": {"base": "Hf", "second": "Zr", "second_percent": 14, "third": null, "third_percent": 0, "fourth": null, "fourth_percent": 0, "nitrogen": 6}, "nominal_atomic_percent": {"Hf": 29.23, "N": 3.96, "O": 62.05, "Zr": 4.76}, "method": "One cell of this glass, which learned potentials quenched from the melt and DFT then relaxed. One cell's values scatter about the glass's. Springs kept the hot anions from pairing. So fast a quench leaves more disorder than a real glass has, and the composition may really crystallise or unmix. VASP then calculated the cells in r²SCAN+rVV10 at one k-point, without spin. A cell counts as relaxed if no force is over 0.15 eV/Å. A learned potential proposes how the ions follow a strain or a field, and directions in which it slides are pinned. That can leave one cell's modulus a fifth too high. The moduli are Voigt's averages, an upper bound. Neighbours are counted within 1.32 times the cation's usual distance to its three nearest anions, and their means are over the cations. The mean bond length averages each kind of bond's median. The formation energy is from the elements' crystals and molecules, whose runs had their own cutoff and k-meshes, with no correction. The electrons' responses are plain r²SCAN's. The spectrum is of independent electrons on a finer mesh, with the empty bands raised by HSE06's shift. Tauc's line is fitted where α is 30,000 to 200,000 per cm, and no gap is given where it ends well below the cells' lowest transitions. The index is at 633 nm, from ε∞ in a finite field, with that spectrum's dispersion.", "check_against_measurements": {"summary": "Against measurements on dense films and bulk glasses of oxides and oxynitrides, this method's mean error, and its root-mean-square error in a change, were: density 1% low and 5% (45 cases); Young's modulus 18% low and 21% (29 cases); index 1% high and 3% (34 cases); dielectric constant κ 3% low and 37% (76 cases); Tauc gap 13% low and 23% (31 cases, and 1 with no value). Over amorphous materials of all sorts, they were 1% high and 2% for 50 bond lengths, and 1% high and 13% for 53 coordination numbers. No formation energy or thermal conductivity was compared.", "properties": {"density": {"bar": "met", "least_change_taken_as_resolved": "12%"}, "Young's modulus": {"bar": "missed, with an error in a change of 21% (23% among films), against a bar of 11% and 64% for predicting no change", "least_change_taken_as_resolved": "26%"}, "refractive index": {"bar": "missed, with an error in a change of 4.1% among films, against a bar of 3.5% and 19% for predicting no change", "least_change_taken_as_resolved": "7%"}, "dielectric constant κ": {"bar": "missed, with an error in a change of 37% (45% among films), against a bar of 15% and 90% for predicting no change", "least_change_taken_as_resolved": "57%"}, "Tauc gap": {"bar": "missed, with an error in a change of 23%, against a bar of 9% and 39% for predicting no change", "least_change_taken_as_resolved": "26%"}, "mean bond length": {"bar": "missed, with an error in a change of 2.7% among films, against a bar of 2% and 22% for predicting no change", "least_change_taken_as_resolved": "4%"}, "mean coordination number": {"bar": "missed, with an error in a change of 13% (15% among films), against a bar of 10% and 69% for predicting no change", "least_change_taken_as_resolved": "17%"}}}, "atoms_in_the_cell": {"Hf": 29, "N": 4, "O": 62, "Zr": 5}, "density_g_per_cm3": 8.777, "mean_coordination": 6.265, "mean_bond_length_angstrom": 2.104, "formation_energy_ev_per_atom": -3.56, "static_dielectric_constant": 18.32, "refractive_index": 2.139, "tauc_gap_ev": 4.45, "electronic_dielectric_constant": 4.418, "hse06_gap_between_levels_at_gamma_ev": 4.402, "failures": ["It gave no elastic constants. They came out unstable, which this method's noise can cause."], "structure_from_the_learned_potential": {"cubic_cell_side_angstrom": 10.824, "positions_angstrom": {"Hf": [[6.345, 7.668, 10.413], [10.186, 5.55, 6.303], [2.757, 5.358, 5.971], [1.004, 3.913, 1.074], [1.188, 7.835, 7.743], [1.081, 4.464, 8.663], [6.733, 6.283, 5.241], [4.5, 4.758, 0.613], [3.408, 2.976, 3.108], [6.445, 9.993, 1.884], [6.476, 2.197, 10.495], [5.385, 3.15, 5.494], [8.483, 2.414, 7.686], [5.305, 4.355, 8.446], [2.23, 10.343, 1.9], [8.189, 8.543, 7.146], [1.709, 6.966, 0.542], [4.588, 7.417, 7.934], [9.419, 1.394, 1.619], [8.514, 4.537, 10.414], [0.203, 2.863, 4.776], [4.36, 10.821, 4.248], [9.121, 8.833, 10.767], [0.438, 0.853, 9.773], [3.158, 9.781, 9.217], [4.232, 7.712, 2.839], [2.817, 1.938, 7.473], [8.024, 1.022, 4.482], [7.226, 4.249, 2.692]], "N": [[1.023, 6.826, 5.924], [5.176, 6.075, 9.59], [7.264, 3.856, 8.805], [4.967, 8.859, 9.323]], "O": [[3.944, 0.746, 8.739], [2.857, 0.986, 3.131], [9.47, 1.765, 5.926], [8.342, 10.75, 2.583], [10.591, 7.565, 0.426], [0.36, 1.98, 0.787], [3.605, 6.434, 1.318], [1.92, 8.142, 9.719], [6.842, 4.279, 4.78], [8.13, 6.475, 0.177], [1.07, 4.252, 6.334], [6.329, 10.534, 3.998], [9.782, 10.71, 0.016], [8.456, 2.412, 0.125], [8.724, 8.447, 1.962], [1.315, 1.553, 6.063], [4.091, 0.615, 6.114], [10.069, 1.502, 3.59], [9.826, 4.427, 4.719], [0.084, 6.237, 8.297], [3.307, 9.085, 4.324], [2.11, 10.726, 10.799], [4.746, 3.236, 10.039], [10.523, 4.25, 10.258], [0.661, 9.689, 4.967], [2.049, 5.143, 10.392], [2.819, 6.353, 7.742], [6.368, 7.393, 6.969], [5.064, 2.001, 3.901], [6.869, 9.949, 6.893], [0.299, 10.356, 2.247], [9.813, 1.025, 8.323], [10.254, 8.988, 7.452], [5.821, 7.91, 1.5], [5.622, 7.43, 4.206], [6.607, 4.176, 0.694], [8.125, 8.15, 9.067], [7.819, 2.373, 2.948], [9.089, 4.458, 1.673], [10.513, 7.582, 3.55], [8.616, 6.871, 5.981], [2.995, 3.443, 1.187], [1.351, 3.364, 3.179], [3.014, 3.93, 7.854], [3.065, 6.427, 4.205], [9.764, 3.99, 7.665], [3.075, 8.806, 7.406], [5.979, 0.9, 1.035], [1.38, 2.432, 8.962], [0.681, 5.715, 1.864], [6.96, 1.803, 6.129], [4.364, 9.822, 2.216], [1.385, 10.687, 8.195], [8.962, 10.113, 5.262], [7.232, 9.519, 0.111], [4.954, 2.57, 7.361], [5.055, 5.206, 6.433], [7.832, 6.089, 3.32], [5.012, 4.325, 2.589], [3.397, 3.575, 5.075], [7.028, 1.191, 8.839], [2.138, 8.303, 2.124]], "Zr": [[10.738, 0.052, 6.516], [9.489, 6.488, 2.082], [9.84, 9.487, 3.471], [1.569, 7.92, 4.352], [5.675, 0.485, 7.544]]}}, "structure_relaxed_by_dft": {"cubic_cell_side_angstrom": 10.812, "positions_angstrom": {"Hf": [[6.358, 7.66, 10.382], [10.163, 5.537, 6.299], [2.743, 5.346, 5.968], [1.001, 3.911, 1.084], [1.18, 7.833, 7.731], [1.09, 4.467, 8.657], [6.726, 6.285, 5.217], [4.496, 4.754, 0.619], [3.398, 2.975, 3.115], [6.457, 9.952, 1.896], [6.467, 2.194, 10.502], [5.38, 3.143, 5.492], [8.463, 2.393, 7.677], [5.295, 4.347, 8.435], [2.232, 10.334, 1.9], [8.177, 8.536, 7.115], [1.71, 6.956, 0.543], [4.574, 7.401, 7.921], [9.402, 1.387, 1.617], [8.511, 4.53, 10.389], [0.201, 2.848, 4.781], [4.359, 0.0, 4.237], [9.118, 8.827, 10.737], [0.451, 0.861, 9.772], [3.149, 9.77, 9.202], [4.229, 7.701, 2.832], [2.822, 1.944, 7.449], [8.011, 1.015, 4.48], [7.229, 4.24, 2.695]], "N": [[1.02, 6.805, 5.911], [5.15, 6.08, 9.582], [7.252, 3.849, 8.795], [4.983, 8.869, 9.277]], "O": [[3.921, 0.754, 8.737], [2.854, 0.991, 3.128], [9.461, 1.761, 5.919], [8.338, 10.735, 2.586], [10.582, 7.561, 0.429], [0.357, 1.982, 0.794], [3.602, 6.426, 1.314], [1.923, 8.127, 9.709], [6.828, 4.282, 4.775], [8.124, 6.473, 0.172], [1.055, 4.237, 6.344], [6.33, 10.529, 3.991], [9.779, 10.704, 0.022], [8.451, 2.415, 0.114], [8.708, 8.448, 1.95], [1.31, 1.545, 6.06], [4.092, 0.626, 6.106], [10.062, 1.485, 3.588], [9.811, 4.412, 4.708], [0.077, 6.229, 8.273], [3.297, 9.08, 4.307], [2.111, 10.714, 10.788], [4.743, 3.24, 10.035], [10.521, 4.244, 10.246], [0.664, 9.667, 4.977], [2.051, 5.137, 10.388], [2.791, 6.341, 7.741], [6.353, 7.397, 6.945], [5.064, 2.001, 3.896], [6.87, 9.954, 6.876], [0.306, 10.338, 2.244], [9.809, 1.026, 8.323], [10.231, 8.976, 7.459], [5.815, 7.903, 1.484], [5.631, 7.466, 4.195], [6.609, 4.169, 0.697], [8.114, 8.145, 9.044], [7.821, 2.365, 2.948], [9.087, 4.451, 1.667], [10.496, 7.569, 3.541], [8.602, 6.852, 5.969], [2.992, 3.447, 1.196], [1.342, 3.367, 3.181], [3.017, 3.932, 7.839], [3.076, 6.417, 4.21], [9.721, 3.986, 7.659], [3.068, 8.792, 7.397], [5.995, 0.887, 1.049], [1.379, 2.434, 8.935], [0.684, 5.716, 1.867], [6.953, 1.812, 6.122], [4.369, 9.812, 2.221], [1.372, 10.652, 8.194], [8.948, 10.09, 5.265], [7.233, 9.507, 0.107], [4.948, 2.562, 7.363], [5.037, 5.206, 6.423], [7.817, 6.09, 3.309], [5.011, 4.327, 2.6], [3.379, 3.553, 5.085], [7.011, 1.199, 8.836], [2.148, 8.296, 2.111]], "Zr": [[10.725, 0.047, 6.518], [9.48, 6.486, 2.071], [9.827, 9.477, 3.469], [1.567, 7.903, 4.339], [5.654, 0.469, 7.561]]}}, "run_times": ["melt and quench on the learned potential PET-MAD-S 1.6 (with VASP's single points, to correct its pressure), 6 runs (100 atoms): 3,755 to 12,207 s each on 4 vCPUs (AMD EPYC, Intel Xeon).", "r²SCAN+rVV10 relaxation in VASP, 6 runs (100 atoms): 249 to 610 s each on 16 vCPUs (AMD EPYC, Intel Xeon).", "r²SCAN response to a field in VASP, 4 runs (100 atoms): 1,389 to 2,123 s each on 16 vCPUs (AMD EPYC, Intel Xeon).", "r²SCAN+rVV10 force constants in VASP, 4 runs (100 atoms): 535 to 750 s each on 16 vCPUs (AMD EPYC).", "r²SCAN+rVV10 elastic constants in VASP, with no result: 1,641 s on 16 vCPUs (AMD EPYC).", "HSE06 levels in VASP, 4 runs (100 atoms): 169 to 288 s each on 16 vCPUs (AMD EPYC, Intel Xeon).", "r²SCAN optical spectrum in VASP, 4 runs (100 atoms): 582 to 983 s each on 16 vCPUs (AMD EPYC).", "r²SCAN+rVV10 elastic constants in VASP, 5 runs (100 atoms): 853 to 1,271 s each on 16 vCPUs (AMD EPYC, Intel Xeon)."]}